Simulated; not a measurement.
{"formula": "K5Li2PrF10", "space_group": "Pnma", "property": "band gap", "method": {"name": "HSE06, without phonons or spin–orbit coupling", "program": "our DFT code"}, "notes": ["Real 4f levels can lie within the gap, and absorb light below it.", "The remaining notes are on the crystal's structure and ground state.", "Pr is calculated as trivalent, with its 4f electrons held in the core, so their moment and levels are left out. Its PAW file is pslibrary's, regenerated with an added f projector that was set by agreement with VASP.", "Pr's filled 4f level can really lie above the anions' bands, and narrow the gap greatly. Pr₂O₃'s measured optical gap is 3.9 eV (quoted by Boust et al., arXiv:2110.00400), while in our test HSE06 gave 5.3 with Pr's 4f shell frozen."], "structure": {"cell": {"a": 20.516, "b": 7.776, "c": 6.889}, "sites": [["K", "4c", 0.1391, 0.25, 0.0596], ["K", "8d", 0.0435, 0.5214, 0.7465], ["K", "8d", 0.2169, 0.0268, 0.5734], ["Li", "4c", 0.0777, 0.25, 0.4691], ["Li", "4c", 0.3254, 0.25, 0.3386], ["Pr", "4c", 0.3925, 0.25, 0.7589], ["F", "4c", 0.1261, 0.25, 0.6861], ["F", "4c", 0.2393, 0.25, 0.2909], ["F", "4c", 0.2785, 0.25, 0.8084], ["F", "4c", 0.3683, 0.25, 0.1065], ["F", "4c", 0.4826, 0.25, 0.5382], ["F", "4c", 0.4916, 0.25, 0.9541], ["F", "8d", 0.0898, 0.0435, 0.3421], ["F", "8d", 0.1486, 0.5737, 0.9915]], "relaxed_in": "r²SCAN", "starting_structure": "a measured one from the Crystallography Open Database"}, "values": {"band_gap_eV": 8.81, "gap_type": "direct", "valence_top_at": "Γ", "conduction_bottom_at": "Γ", "least_direct_gap_eV": 8.81}, "ground_state": {"method": "r²SCAN", "program": "our DFT code", "energy_above_hull_meV_per_atom": 0, "band_gap_eV": 7.49, "magnetic_order_without_4f_moments": "none"}, "notes_on_the_results": {"on_the_method": {"known_error": "In our tests on 19 halides to which it gave over 6 eV, HSE06 was 2 eV narrower than the measured gap on average."}}, "run_times": {"this_property": ["Our DFT code, HSE06 single point with band energies (72 atoms, 9 k-points, bands at 7 k-points): 16 min on 32 vCPUs (Intel Xeon)."]}}